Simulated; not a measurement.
{"material": "amorphous SiO₂/largely crystalline HfO₂ with an oxide layer of 50% In and 50% La, at 10.9×10¹⁴ cations/cm²", "family": "thinner and thicker dipole layers between amorphous silica and largely crystalline hafnia", "design": {"dopant": "In", "codopant": "La", "share": 50, "cations": 12}, "added_cations_1e14_per_cm2": {"In": 5.44, "La": 5.44}, "method": "Learned potentials made this structure. NEP89 quenched the two films, and PET-MAD relaxed them, and then, with every mass set to 25 u, melted the middle of the stack at 5000 K, held it at 3200 K for 4.5 ps, cooled it to 1400 K in 9 ps and then to 100 K, and relaxed it. r²SCAN at 500 eV (PAW, Γ point, dipole correction) then relaxed it for up to 12 steps, towards 0.12 eV/Å. Atoms tagged 0 stayed where the potentials put them, and those tagged 2 moved as one body. The undoped stacks' and crystalline oxides' values were calculated beforehand in the DFT code, with the same PAW files. A threshold shift is the vacuum step of a blank, which is the same stack with a layer of HfO₂, less this stack's. The blank's layer has as many cations as this one. What HSE06 adds to the blank is taken from a blank with eight. No cell was tested for whether bonds still join the silica to the hafnia.", "check_against_measurements": "At this dose the method failed its check. With La, Al and Y, mean shifts from the blank were 0.37 V off, where predicting no shift gives 0.29, though the three came out in the measured order. From the stack with no layer, which wasn't the check's zero, they were 0.20 V off. The measured values were interpolated or scaled from other doses, and the other elements and quantities are unchecked at this one. No measured shift was compared for In. Measured with La alone, in other stacks: −55 mV for each 10¹⁴/cm² (Suarez-Segovia et al., IEEE Electron Device Letters), and −0.35 V from a cap of unknown dose (Sato et al., VLSI Symposium 2008).", "limits": "There is no silicon channel, gate metal or fixed charge, and the layer was put at the interface by hand. The potentials have no explicit long-range electrostatics. PET-MAD's energies favour large dipoles more than r²SCAN's do, so it probably exaggerates differences between layers. The slab's free faces can set its gap. The melt's height is fixed by an assumed volume for each oxide, which the added thickness mostly repeats.", "note": "This is one small glass. Its step scatters from glass to glass by 0.6 to 1.2 V, depending on the layer, so only the mean of many is a prediction. A state's shares are as the DFT code divides it among the atoms, and another division would give other shares.", "zero_of_the_shifts": "The blank only adds HfO₂ to HfO₂, which should shift nothing, yet its vacuum step lies 0.41 ± 0.05 V from that of the stack with no layer, for an unknown cause. So the zero of these shifts is unsure by about that much, and those from the blank were mostly more negative than the measured ones.", "threshold_shift_of_all_cells_V": {"mean": -0.712, "standard_error": 0.066, "cells": 126, "mean_from_the_stack_with_no_layer": -0.309}, "r2SCAN": {"vacuum_step_hafnia_less_silica_eV": 0.17, "slab_gap_eV": 2.362, "highest_filled_state_shares": {"O": 0.94, "Si": 0.0, "Hf": 0.05, "La": 0.0, "In": 0.01}, "lowest_empty_state_shares": {"O": 0.56, "Si": 0.04, "Hf": 0.02, "La": 0.04, "In": 0.34}, "threshold_shift_V": -2.093, "largest_force_left_eV_per_angstrom": 0.323, "dopants": {"In": {"effective_coordination_number": 4.88, "oxygen_bond_angstrom": 2.131, "share_of_its_oxygens_on_Si": 0.54, "share_of_its_oxygens_on_Hf": 0.46}, "La": {"effective_coordination_number": 5.62, "oxygen_bond_angstrom": 2.429, "share_of_its_oxygens_on_Si": 0.53, "share_of_its_oxygens_on_Hf": 0.53}}, "Si_O_Si_bridges": 36, "oxygens_on_one_Si": 24, "O_O_bonds": 0}, "structure_from_the_learned_potentials": {"cell_angstrom": [10.5, 10.5, 31.0], "elements": "O O O O O O Si O Si Si Si O O O O O Si Si Si O O O O O O Si Si Si O O O Si O O O O Si O O O O Si O O O O Si Si O O Si Si O O Si O O O O O Si Si Si Si O O O Si O O O Si O O Hf O O Hf Hf Hf O O O Hf O O O O Hf O O O Hf O O Hf O O O O Hf O Hf O O Hf O O O O O O Hf Hf Hf O Hf Hf O O O Hf Hf O Hf O O O Hf O Hf O O O O O O O O Hf Hf O O Hf O O O La O In La O La O In La La La In O In O O O O O O O In O O O O In", "tags": "010001100100101110101101100111011110100001101111011100001100000110101010222211121121122122122121222111221222211122111111122211121211212121222211111111111111111111111111111111", "positions_angstrom": [[2.609, 7.785, 8.483], [3.629, 5.145, 12.691], [5.663, 5.964, 8.7], [4.306, 8.141, 6.535], [8.296, 1.01, 6.372], [9.078, 7.775, 11.938], [8.063, 3.494, 17.108], [8.242, 5.737, 7.695], [5.286, 4.387, 8.634], [9.751, 4.656, 11.95], [10.488, 8.053, 6.649], [6.395, 3.799, 7.625], [5.642, 2.334, 19.527], [2.153, 3.563, 5.915], [5.475, 3.637, 10.064], [1.192, 9.734, 9.821], [2.96, 3.792, 12.093], [8.825, 5.439, 6.209], [1.252, 8.148, 9.305], [3.838, 4.085, 7.972], [4.956, 0.988, 10.454], [1.9, 2.966, 13.084], [0.274, 1.742, 6.205], [6.781, 2.125, 11.999], [4.932, 5.472, 15.321], [6.728, 1.001, 6.702], [0.624, 3.317, 6.449], [10.148, 10.472, 15.127], [7.599, 7.004, 9.998], [9.848, 0.665, 11.202], [6.477, 1.127, 8.33], [5.878, 0.116, 9.434], [9.663, 3.573, 13.127], [7.05, 9.859, 10.211], [9.632, 3.753, 17.449], [6.797, 8.0, 7.719], [1.012, 3.484, 9.636], [1.538, 8.068, 6.131], [9.853, 0.628, 8.4], [2.889, 5.972, 6.46], [6.051, 10.086, 6.278], [0.198, 7.414, 12.035], [1.164, 1.86, 9.833], [4.785, 4.361, 5.555], [9.507, 9.036, 14.774], [2.303, 4.002, 10.555], [4.832, 9.584, 15.902], [0.207, 0.554, 9.766], [9.567, 6.902, 5.911], [10.254, 4.031, 10.525], [7.807, 6.788, 11.572], [3.886, 4.396, 15.97], [9.976, 4.324, 5.879], [4.895, 9.647, 8.6], [7.15, 6.618, 8.512], [6.222, 2.207, 5.718], [4.174, 2.689, 12.109], [0.972, 7.235, 10.59], [7.487, 4.775, 5.446], [0.604, 3.731, 8.004], [3.409, 4.463, 6.438], [5.507, 8.925, 7.281], [6.265, 3.812, 6.004], [5.436, 2.409, 11.135], [0.982, 8.54, 12.804], [0.049, 7.833, 8.301], [7.691, 1.903, 17.093], [2.859, 7.511, 6.9], [8.786, 1.223, 19.769], [9.984, 9.557, 6.3], [8.282, 5.248, 11.724], [9.77, 0.587, 6.793], [8.891, 3.649, 23.54], [1.898, 8.9, 23.547], [7.142, 10.313, 24.025], [3.642, 1.254, 25.554], [0.307, 5.16, 21.968], [3.896, 8.824, 19.37], [1.949, 0.551, 21.095], [5.393, 2.4, 25.128], [10.462, 10.463, 21.882], [5.125, 10.408, 19.889], [3.647, 8.945, 25.505], [9.392, 7.48, 18.07], [3.671, 0.008, 22.015], [1.894, 6.178, 23.737], [7.144, 6.504, 25.549], [7.628, 7.579, 21.494], [7.143, 5.063, 24.024], [1.894, 3.65, 23.543], [1.472, 6.446, 19.822], [5.396, 3.647, 23.541], [3.643, 10.312, 24.029], [4.131, 4.354, 17.596], [8.893, 8.898, 23.543], [6.851, 3.88, 20.216], [0.145, 6.504, 25.552], [5.392, 0.926, 23.74], [7.144, 1.255, 25.55], [8.702, 6.238, 19.342], [9.025, 1.996, 21.55], [1.168, 2.586, 16.153], [8.892, 2.401, 25.125], [3.645, 3.695, 25.499], [3.913, 7.766, 21.204], [1.896, 7.649, 25.129], [1.894, 0.927, 23.739], [0.143, 1.255, 25.552], [3.645, 6.502, 25.55], [0.605, 2.23, 21.1], [1.102, 0.353, 14.198], [5.366, 8.156, 15.189], [0.143, 10.314, 24.028], [3.644, 5.063, 24.023], [9.042, 5.928, 21.296], [6.959, 2.411, 21.666], [5.27, 1.214, 21.399], [2.134, 5.73, 18.119], [3.574, 7.077, 18.207], [3.25, 5.409, 21.892], [2.321, 1.014, 19.114], [5.394, 7.65, 25.125], [1.894, 2.4, 25.127], [0.143, 8.946, 25.503], [5.722, 6.867, 21.251], [1.951, 3.906, 19.096], [7.109, 5.217, 21.89], [8.893, 0.924, 23.737], [1.927, 7.191, 21.55], [5.392, 8.898, 23.54], [4.834, 6.553, 13.566], [7.36, 10.405, 21.852], [5.394, 6.175, 23.735], [10.303, 7.622, 21.555], [7.141, 8.946, 25.5], [0.419, 6.43, 17.212], [7.144, 3.697, 25.501], [3.486, 2.32, 21.139], [0.14, 3.697, 25.498], [0.143, 5.065, 24.025], [8.894, 7.65, 25.128], [8.894, 6.177, 23.738], [5.823, 7.937, 19.461], [8.926, 9.126, 21.316], [7.122, 4.271, 18.161], [0.2, 5.853, 12.59], [6.558, 6.949, 12.597], [0.206, 1.822, 18.3], [3.858, 10.44, 14.852], [3.664, 2.694, 18.994], [2.792, 9.772, 12.614], [4.234, 2.912, 15.354], [0.095, 4.497, 15.468], [7.892, 3.946, 15.552], [0.119, 1.799, 12.899], [6.865, 1.891, 14.763], [5.839, 6.324, 17.745], [7.075, 0.103, 18.572], [2.613, 1.64, 15.152], [9.007, 9.065, 19.253], [7.817, 0.208, 11.846], [7.859, 7.644, 16.828], [6.297, 10.359, 16.128], [4.229, 9.496, 17.379], [3.76, 7.978, 12.912], [5.508, 5.372, 19.943], [2.044, 9.131, 20.345], [10.35, 0.119, 16.697], [1.912, 3.894, 21.319], [9.223, 1.159, 14.38], [6.965, 10.21, 13.577], [2.387, 5.036, 15.923], [8.864, 3.841, 20.611], [7.491, 8.803, 15.052]]}, "structure_after_r2SCAN": {"cell_angstrom": [10.5, 10.5, 31.0], "elements": "O O O O O O Si O Si Si Si O O O O O Si Si Si O O O O O O Si Si Si O O O Si O O O O Si O O O O Si O O O O Si Si O O Si Si O O Si O O O O O Si Si Si Si O O O Si O O O Si O O Hf O O Hf Hf Hf O O O Hf O O O O Hf O O O Hf O O Hf O O O O Hf O Hf O O Hf O O O O O O Hf Hf Hf O Hf Hf O O O Hf Hf O Hf O O O Hf O Hf O O O O O O O O Hf Hf O O Hf O O O La O In La O La O In La La La In O In O O O O O O O In O O O O In", "tags": "010001100100101110101101100111011110100001101111011100001100000110101010222211121121122122122121222111221222211122111111122211121211212121222211111111111111111111111111111111", "positions_angstrom": [[2.609, 7.785, 8.483], [3.465, 5.185, 12.472], [5.663, 5.964, 8.7], [4.306, 8.141, 6.535], [8.296, 1.01, 6.372], [9.172, 7.669, 11.878], [7.529, 3.616, 16.476], [8.242, 5.737, 7.695], [5.286, 4.387, 8.634], [9.599, 4.503, 11.746], [10.488, 8.053, 6.649], [6.395, 3.799, 7.625], [5.175, 2.601, 18.968], [2.153, 3.563, 5.915], [5.478, 3.665, 10.048], [1.195, 9.69, 9.83], [2.933, 3.758, 11.956], [8.825, 5.439, 6.209], [1.256, 8.114, 9.305], [3.838, 4.085, 7.972], [4.921, 1.018, 10.391], [1.879, 2.829, 12.81], [0.274, 1.742, 6.205], [6.811, 2.14, 11.872], [4.591, 5.538, 14.924], [6.728, 1.001, 6.702], [0.624, 3.317, 6.449], [9.882, 10.185, 14.77], [7.575, 7.107, 9.968], [9.939, 0.689, 11.163], [6.477, 1.127, 8.33], [5.893, 0.11, 9.446], [9.393, 3.482, 12.946], [7.108, 9.923, 10.194], [9.112, 3.886, 16.763], [6.797, 8.0, 7.719], [1.034, 3.392, 9.575], [1.538, 8.068, 6.131], [9.853, 0.628, 8.4], [2.889, 5.972, 6.46], [6.051, 10.086, 6.278], [0.252, 7.212, 12.027], [1.279, 1.781, 9.686], [4.785, 4.361, 5.555], [9.241, 8.727, 14.518], [2.317, 3.968, 10.413], [4.414, 9.684, 15.395], [0.238, 0.547, 9.746], [9.567, 6.902, 5.911], [10.208, 3.839, 10.409], [7.83, 6.798, 11.517], [3.541, 4.495, 15.577], [9.976, 4.324, 5.879], [4.895, 9.647, 8.6], [7.15, 6.618, 8.512], [6.222, 2.207, 5.718], [4.26, 2.771, 12.107], [1.02, 7.184, 10.574], [7.487, 4.775, 5.446], [0.604, 3.731, 8.004], [3.409, 4.463, 6.438], [5.507, 8.925, 7.281], [6.265, 3.812, 6.004], [5.444, 2.41, 11.07], [1.129, 8.087, 12.986], [0.049, 7.833, 8.301], [7.232, 2.003, 16.57], [2.859, 7.511, 6.9], [8.382, 1.41, 19.193], [9.984, 9.557, 6.3], [8.194, 5.218, 11.486], [9.77, 0.587, 6.793], [8.439, 3.936, 22.861], [1.446, 9.187, 22.868], [6.689, 10.601, 23.346], [3.189, 1.541, 24.875], [-0.138, 5.446, 21.29], [3.384, 9.089, 18.717], [1.492, 0.824, 20.467], [4.941, 2.688, 24.449], [10.032, 10.738, 21.236], [4.565, 10.704, 19.198], [3.194, 9.232, 24.826], [9.038, 7.78, 17.36], [3.223, 0.269, 21.35], [1.442, 6.465, 23.058], [6.692, 6.792, 24.87], [7.209, 7.854, 20.799], [6.691, 5.351, 23.345], [1.442, 3.938, 22.864], [1.082, 6.718, 19.199], [4.944, 3.934, 22.862], [3.19, 10.6, 23.35], [3.708, 4.644, 17.197], [8.441, 9.185, 22.864], [6.388, 4.139, 19.616], [-0.308, 6.792, 24.873], [4.939, 1.214, 23.061], [6.691, 1.542, 24.871], [8.393, 6.51, 18.628], [8.59, 2.298, 20.933], [0.543, 2.517, 15.274], [8.44, 2.689, 24.446], [3.192, 3.983, 24.82], [3.455, 8.045, 20.549], [1.443, 7.936, 24.45], [1.441, 1.215, 23.06], [-0.31, 1.543, 24.873], [3.193, 6.79, 24.871], [0.143, 2.507, 20.436], [0.881, 0.082, 14.001], [4.724, 8.205, 14.708], [-0.309, 10.602, 23.349], [3.191, 5.351, 23.345], [8.609, 6.211, 20.591], [6.529, 2.674, 21.057], [4.838, 1.45, 20.764], [1.748, 5.974, 17.543], [3.152, 7.372, 17.534], [2.791, 5.673, 21.225], [1.828, 1.267, 18.432], [4.942, 7.937, 24.446], [1.441, 2.688, 24.448], [-0.31, 9.233, 24.824], [5.291, 7.192, 20.624], [1.441, 4.116, 18.41], [6.687, 5.513, 21.232], [8.441, 1.212, 23.058], [1.479, 7.469, 20.942], [4.939, 9.186, 22.862], [4.665, 6.676, 13.187], [6.83, 10.642, 21.144], [4.942, 6.463, 23.056], [9.862, 7.908, 20.888], [6.688, 9.234, 24.821], [0.06, 6.622, 16.58], [6.691, 3.985, 24.823], [2.988, 2.564, 20.514], [-0.312, 3.984, 24.82], [-0.309, 5.352, 23.346], [8.442, 7.937, 24.45], [8.442, 6.464, 23.059], [5.363, 8.279, 18.813], [8.504, 9.408, 20.664], [6.668, 4.448, 17.557], [0.125, 5.617, 12.421], [6.642, 7.006, 12.623], [-0.326, 1.97, 17.694], [3.751, 10.686, 14.233], [3.192, 2.899, 18.401], [2.634, 9.623, 12.304], [3.878, 2.928, 15.209], [-0.25, 4.773, 14.987], [7.208, 3.939, 14.926], [0.037, 1.831, 13.044], [6.223, 1.883, 14.35], [5.431, 6.55, 17.183], [6.622, 0.23, 18.093], [2.326, 1.564, 14.962], [8.517, 9.268, 18.614], [7.914, 0.265, 11.855], [7.419, 7.642, 16.224], [5.921, 10.238, 15.746], [3.504, 9.861, 16.693], [3.885, 7.967, 12.008], [5.097, 5.688, 19.349], [1.568, 9.415, 19.709], [9.942, -0.045, 16.34], [1.443, 4.169, 20.642], [8.911, 0.75, 13.858], [6.511, 10.116, 13.157], [2.014, 5.023, 15.408], [8.402, 4.1, 19.938], [7.138, 8.742, 14.496]]}, "run_times": ["melt and quench of 2 cells with the learned potential PET-MAD, 64 runs (174 atoms): 2,218 to 4,965 s each on 4 vCPUs (AMD EPYC, Intel Xeon).", "r²SCAN relaxation, 128 runs (174 atoms): 149 to 1,180 s each on 16 vCPUs (AMD EPYC, Intel Xeon).", "HSE06 single point, 4 runs (174 atoms): 470 to 795 s each on 16 vCPUs (AMD EPYC, Intel Xeon)."]}